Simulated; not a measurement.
{"step": "HCOOH* → COOH* + H*", "covered_by": "dmbd*, 2 in the cell, or 1.2 a nm²", "abbreviations": {"dmbd": "2,3-dimethylbutadiene, C6H10"}, "face": "Ru(10-15)", "about": "Part of a network of reactions for the thermal atomic layer deposition of Ru on itself. The slab was cut from the crystal at rev-vdW-DF2's lattice (a = 2.711, c = 4.276 Å), and is 7.2 Å thick, with its lowest 50% of atoms held. It has narrow (0001) terraces, between steps of both close-packed sorts. In rev-vdW-DF2's tests of this slab with Cl, CO and an adatom, a finer k-mesh than the energies' moved an energy of adsorption by up to 0.01 eV (0.6%), a wider cell (where the site was the same) by 0.01 eV (0.6%), and more held layers by 0.13 eV (7.0%), where the percentages are of those energies' mean size.", "method": "Plane-wave PAW DFT in our DFT code. rev-vdW-DF2 made the structures and vibrations, from starts that learned potentials proposed, and r²SCAN+rVV10, optB88-vdW and RPBE are single points on those structures. optB88-vdW is close kin to rev-vdW-DF2, so their agreement shows little. RPBE has no dispersion, so it binds large fragments too weakly, to the slab and to each other. A star marks what is adsorbed. Energies are electronic, with no zero-point energy unless they say so. PET-MAD ran with D3 dispersion. The slab is Ru100, with its lowest 50 atoms held, in a cell of 1.69 nm² by 25 Å, with a dipole correction. Its k-mesh is 2×2 shifted for structures and 2×2 shifted for energies, which are extrapolated from a Gaussian smearing of 0.2 eV. Each energy had a search for lower electronic states. rev-vdW-DF2's also tested for a magnet, and the other methods have spin only where it found one. In a bond or a structure the slab's atoms are marked (s) and the layer's (l), and z is from the slab's highest atom under the layer alone. Atoms count as bonded within 1.22 times the sum of their covalent radii plus 0.1 Å, and hollows of different stacking aren't told apart. Wavenumbers are with the slab held still, so by the reduced mass the stretch of a bond to one of its atoms is too low, by up to about half where that atom is much the lighter. The layer is held still too, so the stretch of a heavy atom's bond to one of its light atoms can be several times too low. The layer's copies are spectators, and whatever the equation names is added to them. Every structure has that same count, which stay whole on the slab but are arranged anew, and its energy is taken against the layer alone, as its own search arranged it, which needn't be the lowest way. What is added can squeeze the spectators into the rest of a small cell, which can cost more than on a wide face at this coverage. Only a metal atom that is added, bare or in a complex, may bond to spectators, and not if one of its ligands is their like. Any other bond to one counts as another species, and so as another step. Whether such a layer would form, or last at a process's temperature, isn't tested here. Each reactant and product is at its lowest found, in a cell of its own with the whole layer.", "the_layer_alone_in_rev-vdW-DF2": {"copies_by_their_bonds": {"C to 1 Ru (×3); C to 2 Ru": 1, "C to 1 Ru (×2); C to 2 Ru (×2)": 1}}, "search": "The learned potential PET-MAD began 18 scans and 40 guesses with the bonds half made, tried tops in 64 further arrangements of the spectators, and refined the lowest. DFT tried 3 of its lowest paths, and a lower one may exist. Moves between sites, of the spectators too, are taken to be faster than the step.", "known_errors": ["Against 15 barriers of small molecules on Ru, Rh, Ir and NiAl, derived from measurements (three are those of functionals that match molecular beams, one of them RPBE), the mean absolute error was 0.41 eV (46% of the mean size) in rev-vdW-DF2, 0.50 (55%) in r²SCAN+rVV10, 0.35 (39%) in optB88-vdW and 0.16 (18%) in RPBE. On average rev-vdW-DF2 put the 7 from the gas 0.56 eV (77%) too low, the 5 splittings on the surface 0.29 eV (31%) too low and the 3 recombinations 0.28 eV (22%) too high. In rev-vdW-DF2, 29 differences between them of over 0.2 eV (0.87 on average) were 58% off, and 86% had the right sign. So rev-vdW-DF2 missed our pass mark (0.2 eV and 25%, with differences under 50% off and 85% right in sign). RPBE met it. Trends between faces are barely tested. No measured case had a halogen, a precursor or a large ligand, or was on Mo or a silicide.", "That check is of clean faces. Among spectators only two values were checked, water's binding among O on Ru and CO's barrier to burning among O on Rh (with 0.44 of a layer, against the measured 0.5), and the mean absolute error was 0.18 eV (20% of the mean size) in rev-vdW-DF2, 0.33 (37%) in r²SCAN+rVV10, 0.18 (21%) in optB88-vdW and 0.27 (30%) in RPBE. These are too few for a pass.", "A lower arrangement may exist. A fragment that is no step's reactant has seldom had such a start.", "Of 161 random states and tops on covered faces, a search twice as long from another seed found one lower by over 0.1 eV for 29 (18%), by 1.12 eV at most, and only a higher one for 25. It found one for 1 of the 2 that had none.", "In 14 random cases with no spin in the narrower cells, VASP's r²SCAN+rVV10 gave the saddles' heights over their two ends within 0.008 eV of this program's on average (1.0% of their mean size), and 0.04 eV at worst."], "outcome": "The top is a saddle that was converged on DFT's forces, with a negative curvature along its mode. DFT relaxations from its two sides gave the structures before and after it. Those could stop at 0.05 eV/Å, so either may be a shelf and no true minimum.", "top_above_the_reactants_eV": {"covered": {"r²SCAN+rVV10": 0.57, "optB88-vdW": 0.45, "RPBE": 0.38}, "clean": {"rev-vdW-DF2": 0.19, "r²SCAN+rVV10": 0.24, "optB88-vdW": 0.19, "RPBE": 0.16}}, "top_above_the_free_molecule_eV": {"covered": {"r²SCAN+rVV10": -1.03, "optB88-vdW": -0.88, "RPBE": -0.1, "signs": "agree"}, "clean": {"rev-vdW-DF2": -1.11, "r²SCAN+rVV10": -1.36, "optB88-vdW": -1.1, "RPBE": -0.37}}, "top_above_the_products_eV": {"covered": {"r²SCAN+rVV10": 1.22, "optB88-vdW": 1.06, "RPBE": 1.08}, "clean": {"rev-vdW-DF2": 0.73, "r²SCAN+rVV10": 0.79, "optB88-vdW": 0.72, "RPBE": 0.81}}, "reaction_energy_eV": {"covered": {"rev-vdW-DF2": -0.61, "r²SCAN+rVV10": -0.65, "optB88-vdW": -0.61, "RPBE": -0.69, "range": "0.08 eV, 12% of their mean size (0.04 eV without RPBE)", "signs": "agree"}, "clean": {"rev-vdW-DF2": -0.53, "r²SCAN+rVV10": -0.54, "optB88-vdW": -0.53, "RPBE": -0.65}}, "rise_of_the_top_from_the_clean_face_eV": {"r²SCAN+rVV10": 0.33, "optB88-vdW": 0.22, "RPBE": 0.27, "signs": "agree"}, "rates": {"about": "By transition-state theory, at kT/h over the highest in free energy of the top and the two sides, with no tunnelling, diffusion or count of equivalent paths. Where two fragments meet, a constant is per site, and is to be multiplied by both coverages. The adsorbate's atoms vibrate harmonically on a rigid slab, with imaginary modes and those under 50 cm⁻¹ raised to that, which understates the entropy of what is loosely bound. They leave out the layer's own vibrations and the entropy of its arrangements.", "°C": [200, 300, 400], "forward": {"rev-vdW-DF2_zero_point_change_to_the_top_eV": -0.07, "rev-vdW-DF2_prefactor_over_the_top_at_300_°C_per_s": "9.4e+12", "log10_rate_constant_per_s": {"rev-vdW-DF2": [8.6, 9.4, 9.9], "r²SCAN+rVV10": [7.6, 8.5, 9.2], "optB88-vdW": [8.9, 9.6, 10.1], "RPBE": [9.6, 10.2, 10.6], "range": [2.0, 1.7, 1.4], "range_without_RPBE": [1.3, 1.1, 0.9]}}, "backward": {"rev-vdW-DF2_zero_point_change_to_the_top_eV": 0.05, "rev-vdW-DF2_prefactor_over_the_top_at_300_°C_per_s": "2.9e+12", "log10_rate_constant_per_s": {"rev-vdW-DF2": [0.3, 2.4, 3.9], "r²SCAN+rVV10": [-1.1, 1.3, 3.0], "optB88-vdW": [0.7, 2.7, 4.2], "RPBE": [0.4, 2.5, 4.0], "range": [1.8, 1.4, 1.2], "range_without_RPBE": [1.8, 1.4, 1.2]}}, "from_the_gas": {"about": "Of an ideal gas that is trapped at every collision, and then either leaves or takes this step, on 15 sites a nm². It assumes a free way to where the path begins, which may be a ready hole in the layer, so the real chance may be orders of magnitude lower.", "collisions_per_site_and_s_at_10_Pa": [12000.0, 11000.0, 10000.0], "log10_chance_per_collision_if_the_way_in_is_free": {"rev-vdW-DF2": [0.0, 0.0, 0.0], "r²SCAN+rVV10": [0.0, 0.0, 0.0], "optB88-vdW": [0.0, 0.0, 0.0], "RPBE": [-2.9, -3.0, -3.1], "range": [2.9, 3.0, 3.1], "range_without_RPBE": [0.0, 0.0, 0.0]}}}, "in_rev-vdW-DF2": {"apart": {"HCOOH*": "O to 1 Ru (×2); C to 2 Ru", "H*": "H to 2 Ru", "COOH*": "O to 1 Ru; C to 1 Ru"}, "along_the_path": {"before": {"eV_against_the_top_on_the_structures_mesh": -0.16, "parting_C2–H3_Å": 1.1, "bonded": "O to 1 Ru (×2); C to 2 Ru"}, "top": {"eV_against_the_top_on_the_structures_mesh": 0.0, "parting_C2–H3_Å": 1.19, "bonded": "O to 1 Ru; C to 1 Ru; H to 1 Ru"}, "after": {"eV_against_the_top_on_the_structures_mesh": -0.67, "parting_C2–H3_Å": 2.5, "bonded": "O to 1 Ru; C to 1 Ru; H to 2 Ru"}}, "at_the_top": {"bonds_to_the_slab_Å": {"O1–Ru(s)": [2.04], "C2–Ru(s)": [2.08], "H3–Ru(s)": [2.0]}, "own_bonds_Å": {"O1–C2": 1.32, "C2–H3": 1.19, "C2–O4": 1.38, "O4–H5": 0.98}, "bader_charge_e": -0.49, "bader_charges_e": {"O1": -1.07, "C2": 1.05, "H3": 0.02, "O4": -1.05, "H5": 0.56}, "work_function_eV": {"the_layer_alone": 4.11, "with_it": 4.15}, "wavenumbers_cm-1": "44i 53 105 181 236 346 434 606 892 1072 1080 1178 1302 2168 3582", "to_the_nearest_spectators_Å": ["O1–H(l) 2.60", "O4–H(l) 3.18"], "structure_Å": "O1 0.00 0.00 1.94; C2 -0.44 1.24 1.87; H3 -1.61 1.38 1.74; O4 -0.01 2.08 2.87; H5 0.73 1.61 3.32; Ru(s) 0.37 -0.39 -0.02; Ru(s) -0.88 2.08 0.02; H(l) 1.21 -2.22 2.56; H(l) 2.56 3.42 1.56"}}, "notes": ["Some of the clean face's values are from a cell of another width.", "On the clean face, the saddle's mode hardly changes the reacting C–H distance, so it's mainly another motion, such as a turn, a slide or an approach to the slab."], "doubts": ["The barrier to getting through the layer from the gas has no estimate here, and may be what limits this step.", "Some of these results are doubtful; see the notes after them."], "notes_on_the_results": {"doubts": ["In rev-vdW-DF2 1 of 4 starts of HCOOH* didn't stay as they were. The lowest of those became COOH* + H*, 0.30 eV below the given state, which may be short-lived.", "In rev-vdW-DF2 1 of 5 starts of HCOOH* on the clean face didn't stay as they were. The lowest of those became COOH* + H*, 0.36 eV below the given state, which may be short-lived."]}, "run_times": ["a search for a fragment's layers with the learned potential PET-MAD (180 atoms): 2,942 s on 16 vCPUs (AMD EPYC).", "anneals by molecular dynamics, and relaxations with a learned potential, and not DFT (132 atoms): 115 s on one shared H100.", "relaxations with a learned potential, and not DFT (132 atoms): 2 s on one shared H100.", "rev-vdW-DF2 relaxation of a slab in our DFT code, 4 runs (132 atoms): 190 to 670 s each on 16 vCPUs (AMD EPYC, Intel Xeon).", "rev-vdW-DF2 single point on a slab in our DFT code, with a search for lower electronic states, 3 runs (132 to 137 atoms): 56 to 1,382 s each on 16 vCPUs (AMD EPYC, Intel Xeon).", "a search for a fragment's poses with the learned potential PET-MAD (105 atoms): 786 s on 16 vCPUs (AMD EPYC).", "a search for a step's saddles with the learned potential PET-MAD, 2 runs (105 to 137 atoms): 1,562 to 3,155 s each on 16 vCPUs (AMD EPYC).", "a search for a fragment's poses among spectators with the learned potential PET-MAD (137 atoms): 549 s on 16 vCPUs (AMD EPYC).", "rev-vdW-DF2 search for a saddle and its ends in our DFT code, with the learned potential PET-MAD choosing the steps (137 atoms): 2,933 s on 16 vCPUs (Intel Xeon).", "r²SCAN+rVV10 single point on a slab in our DFT code, with a search for lower electronic states, 2 runs (132 to 137 atoms): 302 to 345 s each on 16 vCPUs (AMD EPYC).", "optB88-vdW single point on a slab in our DFT code, with a search for lower electronic states, 2 runs (132 to 137 atoms): 97 to 118 s each on 16 vCPUs (AMD EPYC, Intel Xeon).", "RPBE single point on a slab in our DFT code, with a search for lower electronic states, 2 runs (132 to 137 atoms): 42 to 68 s each on 16 vCPUs (AMD EPYC, Intel Xeon).", "rev-vdW-DF2 force constants of an adsorbate by finite differences in our DFT code (137 atoms): 1,393 s on 16 vCPUs (Intel Xeon)."]}